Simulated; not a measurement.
{"step": "RuO(tmm)* → Ru(tmm)* + O*", "abbreviations": {"tmm": "trimethylenemethane, C4H6"}, "face": "Ru(0001)", "about": "Part of a network of reactions for the thermal atomic layer deposition of Ru on itself. The slab was cut from the crystal at rev-vdW-DF2's lattice (a = 2.711, c = 4.276 Å), and is 6.4 Å thick, with its lowest 50% of atoms held. In rev-vdW-DF2's tests of this slab with Cl, CO and an adatom, a finer k-mesh than the energies' moved an energy of adsorption by up to 0.01 eV (0.5%), a wider cell (where the site was the same) by 0.01 eV (0.6%), and more held layers by 0.07 eV (3.3%), where the percentages are of those energies' mean size.", "method": "Plane-wave PAW DFT in our DFT code. rev-vdW-DF2 made the structures and vibrations, from starts that learned potentials proposed, and r²SCAN+rVV10, optB88-vdW and RPBE are single points on those structures. optB88-vdW is close kin to rev-vdW-DF2, so their agreement shows little, and RPBE has no dispersion, so it binds large fragments too weakly. A star marks what is adsorbed. Each fragment is alone in its cell on a clean face, where a film that grows is crowded and rough. Energies are electronic, with no zero-point energy unless they say so. The slab is Ru64, with its lowest 32 atoms held, in a cell of 1.02 nm² by 25 Å, with a dipole correction. Its k-mesh is 2×2 shifted for structures and 3×3 shifted for energies, which are extrapolated from a Gaussian smearing of 0.2 eV. Each energy had a search for lower electronic states. rev-vdW-DF2's also tested for a magnet, and the other methods have spin only where it found one. Wavenumbers are with the slab held still, so by the reduced mass the stretch of a bond to one of its atoms is too low, by up to about half where that atom is much the lighter. Reactants and products are each at their lowest found, and apart, from runs that aren't among those timed here. Atoms count as bonded within 1.22 times the sum of their covalent radii plus 0.1 Å, and hollows of different stacking aren't told apart.", "search": "The learned potential PET-MAD began 18 scans and 40 guesses with the bonds half made, and refined the lowest, which it also tried at 24 other places. DFT tried 3 of the lowest paths, and a lower one may exist. Moves between sites and conformers are taken to be faster than the step. One calculator jumped between all these structures, which is the likely cause of any warning on its trajectory's energy.", "known_errors": ["Against 15 barriers of small molecules on Ru, Rh, Ir and NiAl, derived from measurements (three are those of functionals that match molecular beams, one of them RPBE), the mean absolute error was 0.41 eV (46% of the mean size) in rev-vdW-DF2, 0.50 (55%) in r²SCAN+rVV10, 0.35 (39%) in optB88-vdW and 0.16 (18%) in RPBE. On average rev-vdW-DF2 put the 7 from the gas 0.56 eV (77%) too low, the 5 splittings on the surface 0.29 eV (31%) too low and the 3 recombinations 0.28 eV (22%) too high. In rev-vdW-DF2, 29 differences between them of over 0.2 eV (0.87 on average) were 58% off, and 86% had the right sign. So rev-vdW-DF2 missed our pass mark (0.2 eV and 25%, with differences under 50% off and 85% right in sign). RPBE met it. Trends between faces are barely tested. No measured case had a halogen, a precursor or a large ligand, or was on Mo or a silicide.", "In all 26 whole reactions that were checked against tabulated enthalpies (of metal halides, carbonyls and RuO₄), all four methods put the way from the gaseous precursor to the film too far uphill, by a mean 1.6 to 1.9 eV a molecule (47% to 57% of the mean size). Their spread doesn't show this error, and how it's shared among the steps is unknown.", "A random 162 steps were searched again on PET-MAD alone, about three times as hard and from another seed. In rev-vdW-DF2 its top was over 0.1 eV lower (about 14% of a typical barrier) in 24, and that much higher in 11. Only 10 of the lower ones were converged saddles that lead to the products, and those were at most 0.5 eV lower.", "As a test of the program alone, VASP made r²SCAN+rVV10 single points on the same structures for 1099 steps of smaller fragments without spin. Its barriers differed from our DFT code's by a mean 0.004 eV (0.6% of their mean size), and by at most 0.03."], "outcome": "The top is a saddle that was converged on DFT's forces, with a negative curvature along its mode. DFT relaxations from its two sides gave the structures before and after it. Those could stop at 0.05 eV/Å, so either may be a shelf and no true minimum.", "top_above_the_reactants_eV": {"rev-vdW-DF2": 0.5, "r²SCAN+rVV10": 0.54, "optB88-vdW": 0.39, "RPBE": 0.52, "range": "0.15 eV, 31% of their mean size (0.15 eV without RPBE)"}, "reaction_energy_eV": {"rev-vdW-DF2": -0.17, "r²SCAN+rVV10": -0.25, "optB88-vdW": -0.17, "RPBE": -0.06, "range": "0.19 eV, 117% of their mean size (0.08 eV without RPBE)", "signs": "agree"}, "rates": {"about": "By transition-state theory, at kT/h over the highest in free energy of the top and the two sides, with no tunnelling, diffusion or count of equivalent paths. Where two fragments meet, a constant is per site, and is to be multiplied by both coverages. The adsorbate's atoms vibrate harmonically on a rigid slab, with imaginary modes and those under 50 cm⁻¹ raised to that, which understates the entropy of what is loosely bound.", "°C": [200, 300, 400], "forward": {"rev-vdW-DF2_zero_point_change_to_the_top_eV": 0.02, "rev-vdW-DF2_prefactor_over_the_top_at_300_°C_per_s": "5.6e+12", "log10_rate_constant_per_s": {"rev-vdW-DF2": [7.3, 8.2, 8.9], "r²SCAN+rVV10": [6.8, 7.8, 8.6], "optB88-vdW": [8.4, 9.2, 9.8], "RPBE": [7.0, 8.1, 8.8], "range": [1.6, 1.4, 1.2], "range_without_RPBE": [1.6, 1.4, 1.2]}}, "backward": {"rev-vdW-DF2_zero_point_change_to_the_top_eV": 0.02, "rev-vdW-DF2_prefactor_over_the_top_at_300_°C_per_s": "7.1e+12", "log10_rate_constant_per_s": {"rev-vdW-DF2": [5.5, 6.8, 7.7], "r²SCAN+rVV10": [4.1, 5.6, 6.7], "optB88-vdW": [6.7, 7.8, 8.5], "RPBE": [6.4, 7.6, 8.4], "range": [2.6, 2.2, 1.8], "range_without_RPBE": [2.6, 2.2, 1.8]}}}, "in_rev-vdW-DF2": {"apart": {"RuO(tmm)*": "Ru to 4 Ru; C to 3 Ru (×2); C to 1 Ru; O to 1 Ru", "Ru(tmm)*": "Ru to 4 Ru; C to 1 Ru; C to 3 Ru; C to 2 Ru", "O*": "O to 3 Ru"}, "along_the_path": {"before": {"eV_against_the_top_on_the_structures_mesh": -0.26, "parting_Ru1–O12_Å": 2.01, "bonded": "Ru to 3 Ru; C to 1 Ru; C to 2 Ru; O to 2 Ru"}, "top": {"eV_against_the_top_on_the_structures_mesh": 0.0, "parting_Ru1–O12_Å": 2.68, "bonded": "Ru to 3 Ru; C to 1 Ru (×2); O to 3 Ru"}, "after": {"eV_against_the_top_on_the_structures_mesh": -0.28, "parting_Ru1–O12_Å": 3.43, "bonded": "Ru to 4 Ru; C to 1 Ru; C to 2 Ru; H to 1 Ru; O to 3 Ru"}}, "at_the_top": {"bonds_to_the_slab_Å": {"Ru1–Ru(s)": [2.33, 2.54, 2.58], "C2–Ru(s)": [2.17], "C9–Ru(s)": [2.18], "O12–Ru(s)": [2.01, 2.02, 2.08]}, "own_bonds_Å": {"C2–C5": 1.45, "Ru1–C6": 2.06, "C5–C6": 1.48, "C5–C9": 1.45}, "bader_charge_e": -1.15, "bader_charges_e": {"Ru1": 0.22, "C2": -0.16, "C5": -0.05, "C6": -0.18, "C9": -0.21, "O12": -0.9}, "work_function_eV": {"clean": 5.3, "with_it": 4.31}, "d_band_centre_of_the_bonded_atoms_when_clean_eV": -1.46, "largest_move_of_a_slab_atom_Å": 0.17, "wavenumbers_cm-1": "33 65 126 136 159 195 223 294 358 363 385 418 447 480 553 598 658 685 832 884 956 983 1001 1005 1037 1244 1281 1361 1380 1417 2634 2781 2924 2970 3022 3049", "structure_Å": "Ru1 0.00 0.00 1.91; C2 3.02 -2.98 2.20; H3 3.39 -3.97 2.51; H4 3.61 -2.16 2.61; C5 1.59 -2.81 2.25; C6 1.01 -1.55 2.80; H7 0.09 -1.79 3.40; H8 1.75 -1.02 3.42; C9 0.72 -3.95 1.99; H10 -0.22 -4.01 2.54; H11 1.27 -4.93 2.08; O12 -1.10 2.36 1.30; Ru(s) -1.21 -0.78 0.08; Ru(s) 0.33 1.70 0.05; Ru(s) 1.63 -0.66 0.02; Ru(s) 3.01 -3.01 0.03; Ru(s) 0.26 -3.09 0.04; Ru(s) -2.52 1.62 0.08; Ru(s) -1.09 4.03 0.05"}}, "doubts": ["Some of these results are doubtful; see the notes after them."], "notes_on_the_results": {"doubts": ["On a rigid slab the saddle has no imaginary mode, so its lowest one is left out of the rates."]}, "run_times": ["a search for a fragment's poses with the learned potential PET-MAD (76 atoms): 202 s on 16 vCPUs (AMD EPYC).", "a search for a step's saddles with the learned potential PET-MAD (76 atoms): 851 s on 16 vCPUs (AMD EPYC).", "rev-vdW-DF2 search for a saddle and its ends in our DFT code, with the learned potential PET-MAD choosing the steps (76 atoms): 1,112 s on 16 vCPUs (AMD EPYC).", "rev-vdW-DF2 relaxation of a slab in our DFT code (64 atoms): 29 s on 16 vCPUs (AMD EPYC).", "rev-vdW-DF2 single point on a slab in our DFT code, with a search for lower electronic states, 3 runs (64 to 76 atoms): 18 to 319 s each on 16 vCPUs (AMD EPYC).", "r²SCAN+rVV10 single point on a slab in our DFT code, with a search for lower electronic states, 2 runs (64 to 76 atoms): 115 to 133 s each on 16 vCPUs (AMD EPYC).", "optB88-vdW single point on a slab in our DFT code, with a search for lower electronic states, 2 runs (64 to 76 atoms): 35 to 46 s each on 16 vCPUs (AMD EPYC).", "RPBE single point on a slab in our DFT code, with a search for lower electronic states, 2 runs (64 to 76 atoms): 31 to 35 s each on 16 vCPUs (AMD EPYC).", "rev-vdW-DF2 force constants of an adsorbate by finite differences in our DFT code, 2 runs (76 atoms): 467 s each on 16 vCPUs (AMD EPYC)."]}